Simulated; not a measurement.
{"formula": "Bi2S2ICl", "space_group": "Pmm2", "property": "band gap", "method": {"name": "HSE06, without phonons or spin–orbit coupling, but for the values that name the coupling", "program": "dft", "known_error": "In our tests on 56 compounds of Tl, Pb or Bi, HSE06 without spin–orbit coupling missed the measured gap by 0.5 eV on average, and was usually too wide."}, "notes": ["HSE06's band edges were sought on its k-mesh, at points where the ground state's bands lie at or near their edges, and where its own levels pointed to a narrower gap. So a place that symmetry doesn't fix is usually taken from those bands, and is only rough.", "The change that spin–orbit coupling makes to the gap is from HSE06 made self-consistent with it.", "The gap with the coupling is the one to compare with measurement.", "In our tests on 16 gaps under 4 eV, HSE06 with the coupling was 0.2 eV narrower than measured on average, and it can be 1 eV narrower in an ionic crystal.", "Coordinates of k are in the reciprocal axes of the conventional cell."], "caution": "The crystal's structure or ground state is in some doubt; see the notes after the results.", "structure": {"cell": {"a": 4.15, "b": 5.547, "c": 8.172}, "sites": [["Bi", "1a", 0, 0, 0], ["Bi", "1d", 0.5, 0.5, 0.2837], ["S", "1b", 0, 0.5, 0.0519], ["S", "1c", 0.5, 0, 0.231], ["I", "1b", 0, 0.5, 0.5613], ["Cl", "1c", 0.5, 0, 0.774]], "relaxed_in": "r²SCAN+rVV10", "starting_structure": "a calculated one, made by putting other elements into a structure from the Materials Project or the Crystallography Open Database and relaxing it with the learned potential PET-OMat"}, "values": {"band_gap_eV": 1.82, "gap_type": "indirect", "valence_top_at": "near k = (0.14, 0.5, 0.5)", "conduction_bottom_at": "zone-boundary point k = (0.5, 0.5, 0)", "least_direct_gap_eV": 2.05, "least_direct_gap_at": "zone-boundary point k = (0.5, 0.5, 0)", "band_gap_with_spin_orbit_eV": 0.96, "least_direct_gap_with_spin_orbit_eV": 1.38}, "ground_state": {"method": "r²SCAN+rVV10", "program": "dft", "energy_above_hull_meV_per_atom": 57, "band_gap_eV": 1.52, "band_gap_with_spin_orbit_eV": 0.73, "magnetic_order": "none"}, "notes_on_the_results": {"notes": ["The remaining notes are on the crystal's structure and ground state.", "The crystal's relaxation moved far from the starting structure."]}, "run_times": {"this_property": ["HSE06 single point with band energies, 2 runs (6 atoms): 9 s (64 k-points, bands at 5 k-points) and 9 s (16 k-points, bands at 2 k-points) on 16 vCPUs.", "HSE06+SOC single point with band energies (6 atoms, 16 k-points, bands at 2 k-points): 39 s on 16 vCPUs (Intel Xeon).", "Together these used 15 vCPU-minutes."]}}